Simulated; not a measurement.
{"formula": "SrCa3S4", "space_group": "P4/mmm", "property": "effective masses", "method": {"name": "r²SCAN without spin–orbit coupling or phonons, as the bare bands' conductivity masses, averaged over each edge's carriers at 300 K", "program": "The DFT code and BoltzTraP2 26.3.1", "known_error": "In our tests against HSE06 with spin–orbit coupling, r²SCAN's mean masses were 8% off for the electrons of 12 semiconductors and 13% off for the holes of nine, which were mostly too light."}, "notes": ["A carrier's mass is the harmonic mean over directions.", "The distance to the next band is the least at one k-point, among the states within 0.1 eV of the edge.", "Spin–orbit coupling splits a degenerate valence top, and can make the holes' density-of-states mass lighter.", "The remaining notes are on the crystal's structure and ground state.", "The gap in r²SCAN is typically 20 to 30% too narrow, by our tests."], "caution": "The crystal's structure or ground state is in some doubt; see the notes after the results.", "values": {"electron_mass_mₑ": 0.43, "electron_masses_by_direction_mₑ": {"in the ab plane": 0.43, "along c": 0.44}, "electron_density_of_states_mass_mₑ": 1.0, "effective_density_of_conduction_states_at_300_K_per_cm3": 2.6e+19, "conduction_bottom_at": "Γ", "distance_to_the_next_conduction_band_eV": 0.0, "hole_mass_mₑ": 0.9, "hole_masses_by_direction_mₑ": {"in the ab plane": 0.84, "along c": 1.0}, "hole_density_of_states_mass_mₑ": 1.7, "effective_density_of_valence_states_at_300_K_per_cm3": 5.4e+19, "valence_top_at": "Γ", "distance_to_the_next_valence_band_eV": 0.0}, "structure": {"cell": {"a": 4.1, "c": 11.565}, "sites": [["Sr", "1a", 0, 0, 0], ["Ca", "1b", 0, 0, 0.5], ["Ca", "2h", 0.5, 0.5, 0.2545], ["S", "1c", 0.5, 0.5, 0], ["S", "1d", 0.5, 0.5, 0.5], ["S", "2g", 0, 0, 0.2566]], "relaxed_in": "r²SCAN", "starting_structure": "a calculated one from the Open Quantum Materials Database"}, "ground_state": {"method": "r²SCAN", "program": "dft", "energy_above_hull_meV_per_atom": 21, "magnetic_order": "none"}, "notes_on_the_results": {"notes": ["Two bands meet at the valence top, to within 5 meV.", "The remaining notes are on the crystal's structure and ground state.", "Another structure of this formula, one from Alexandria in space group Cmmm, lies 6 meV per atom below the crystal."]}, "run_times": {"this_property": ["r²SCAN single point with band energies, 2 runs (8 atoms, 50 k-points): 10 s (bands at 40 k-points) and 20 s (bands at 130 k-points) on 4 vCPUs (AMD EPYC).", "r²SCAN single point with band energies, 4 runs (8 atoms, 50 k-points): from 7 s (bands at 239 k-points) to 8 s (bands at 320 k-points) on 16 vCPUs (AMD EPYC), summing to 29 s.", "BoltzTraP2, band interpolation and Boltzmann transport (8 atoms, 7 bands, 618 irreducible k-points): 20 s on 4 vCPUs (AMD EPYC).", "Together these used 11 vCPU-minutes."]}}